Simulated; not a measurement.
{"series": "Ions by the loss of H from BiHₙ, in the gas", "what_changes": "the number of H ligands, n", "about": "These values are gathered from the members' own records, and the series may have further members that aren't given here. A pair of members is compared in the methods that have both. The methods disagree on it if two put it in opposite orders, each by more than any stated margin, and it's otherwise too close to tell if one is within that margin. Signs are counted likewise. A percentage is null where the mean size is within the margin. Agreement between methods doesn't show that they're right.", "quantities": [{"quantity": "the threshold at 0 K of dissociative attachment, with the electron on what is lost, in eV", "methods_and_checks": ["A threshold is the least energy that an electron has to bring for the parts at rest, with no barrier or resonance calculated, and a negative one means that the step gives out energy. Single points in PySCF, in a triple-zeta basis with diffuse functions (quadruple zeta for CCSD(T)), on ωB97X-D3(BJ) structures, with a shared spin–orbit shift and, unless the value is vertical, zero-point energy. A member may never have been made. Each ion has the lowest form that any start reached. Other isomers weren't searched for, and may lie lower. Thresholds of attachment aren't checked against measurements."], "members": [{"member": "e⁻ + BiH → Bi + H⁻", "ωB97M-V": 1.48, "PBE0-D3(BJ)": 1.6, "r²SCAN-D4": 1.54, "B2GP-PLYP-D3(BJ)": 1.61, "CCSD(T)": 1.39}, {"member": "e⁻ + BiH2 → BiH + H⁻", "ωB97M-V": 1.41, "PBE0-D3(BJ)": 1.52, "r²SCAN-D4": 1.44, "B2GP-PLYP-D3(BJ)": 1.55, "CCSD(T)": 1.36}, {"member": "e⁻ + BiH3 → BiH2 + H⁻", "ωB97M-V": 1.71, "PBE0-D3(BJ)": 1.84, "r²SCAN-D4": 1.75, "B2GP-PLYP-D3(BJ)": 1.87, "CCSD(T)": 1.72}], "agreement": {"margin": 0.05, "all methods": {"on_each_member's_sign": {"agree": 3, "disagree": 0}, "on_each_pair's_order": {"agree": 2, "disagree": 0, "too_close_to_tell": 1}}, "PBE0-D3(BJ) against ωB97M-V": {"on_each_member's_sign": {"agree": 3, "disagree": 0}, "on_each_pair's_order": {"agree": 3, "disagree": 0}, "mean_difference": 0.12, "mean_absolute_difference_as_percent_of_the_mean_size": 7.8, "mean_absolute_difference_in_changes_between_members_as_percent_of_their_mean_size": 6.7}, "r²SCAN-D4 against ωB97M-V": {"on_each_member's_sign": {"agree": 3, "disagree": 0}, "on_each_pair's_order": {"agree": 3, "disagree": 0}, "mean_difference": 0.0433, "mean_absolute_difference_as_percent_of_the_mean_size": 2.8, "mean_absolute_difference_in_changes_between_members_as_percent_of_their_mean_size": 10.0}, "B2GP-PLYP-D3(BJ) against ωB97M-V": {"on_each_member's_sign": {"agree": 3, "disagree": 0}, "on_each_pair's_order": {"agree": 3, "disagree": 0}, "mean_difference": 0.143, "mean_absolute_difference_as_percent_of_the_mean_size": 9.3, "mean_absolute_difference_in_changes_between_members_as_percent_of_their_mean_size": 10.0}, "CCSD(T) against ωB97M-V": {"on_each_member's_sign": {"agree": 3, "disagree": 0}, "on_each_pair's_order": {"agree": 2, "disagree": 0, "too_close_to_tell": 1}, "mean_difference": -0.0433, "mean_absolute_difference_as_percent_of_the_mean_size": 3.3, "mean_absolute_difference_in_changes_between_members_as_percent_of_their_mean_size": 33.3}}}, {"quantity": "the threshold at 0 K of dissociative ionisation, in eV", "methods_and_checks": ["A threshold is the least energy that an electron has to bring for the parts at rest, with no barrier or resonance calculated, and a negative one means that the step gives out energy. Single points in PySCF, in a triple-zeta basis with diffuse functions (quadruple zeta for CCSD(T)), on ωB97X-D3(BJ) structures, with a shared spin–orbit shift and, unless the value is vertical, zero-point energy. A member may never have been made. Each ion has the lowest form that any start reached. Other isomers weren't searched for, and may lie lower. The check that follows covers only the members that are marked as within it. On 16 measured thresholds of dissociative ionisation (of halomethanes, three hydrides and three carbonyls), ωB97M-V is off by a mean of 0.25 eV (2.1%), which passes the limit of 3% that was set beforehand, as do its trends."], "members": [{"member": "e⁻ + BiH → Bi⁺ + H + 2 e⁻", "note": "One determinant may give only part of the spin–orbit lowering of the free Bi⁺, so thresholds that produce it may be too high.", "ωB97M-V": 9.46, "PBE0-D3(BJ)": 9.54, "r²SCAN-D4": 9.7, "B2GP-PLYP-D3(BJ)": 9.35, "CCSD(T)": 9.42}, {"member": "e⁻ + BiH2 → BiH⁺ + H + 2 e⁻", "ωB97M-V": 10.18, "PBE0-D3(BJ)": 10.24, "r²SCAN-D4": 10.37, "B2GP-PLYP-D3(BJ)": 10.07, "CCSD(T)": 10.12}, {"member": "e⁻ + BiH3 → BiH2⁺ + H + 2 e⁻", "ωB97M-V": 10.64, "PBE0-D3(BJ)": 10.67, "r²SCAN-D4": 10.8, "B2GP-PLYP-D3(BJ)": 10.53, "CCSD(T)": 10.57}], "agreement": {"margin": 0.05, "all methods": {"on_each_member's_sign": {"agree": 3, "disagree": 0}, "on_each_pair's_order": {"agree": 3, "disagree": 0}}, "PBE0-D3(BJ) against ωB97M-V": {"on_each_member's_sign": {"agree": 3, "disagree": 0}, "on_each_pair's_order": {"agree": 3, "disagree": 0}, "mean_difference": 0.0567, "mean_absolute_difference_as_percent_of_the_mean_size": 0.6, "mean_absolute_difference_in_changes_between_members_as_percent_of_their_mean_size": 4.2}, "r²SCAN-D4 against ωB97M-V": {"on_each_member's_sign": {"agree": 3, "disagree": 0}, "on_each_pair's_order": {"agree": 3, "disagree": 0}, "mean_difference": 0.197, "mean_absolute_difference_as_percent_of_the_mean_size": 1.9, "mean_absolute_difference_in_changes_between_members_as_percent_of_their_mean_size": 6.8}, "B2GP-PLYP-D3(BJ) against ωB97M-V": {"on_each_member's_sign": {"agree": 3, "disagree": 0}, "on_each_pair's_order": {"agree": 3, "disagree": 0}, "mean_difference": -0.11, "mean_absolute_difference_as_percent_of_the_mean_size": 1.1, "mean_absolute_difference_in_changes_between_members_as_percent_of_their_mean_size": 0.0}, "CCSD(T) against ωB97M-V": {"on_each_member's_sign": {"agree": 3, "disagree": 0}, "on_each_pair's_order": {"agree": 3, "disagree": 0}, "mean_difference": -0.0567, "mean_absolute_difference_as_percent_of_the_mean_size": 0.6, "mean_absolute_difference_in_changes_between_members_as_percent_of_their_mean_size": 2.5}}}, {"quantity": "the threshold at 0 K of dissociative attachment, with the electron on what remains, in eV", "methods_and_checks": ["A threshold is the least energy that an electron has to bring for the parts at rest, with no barrier or resonance calculated, and a negative one means that the step gives out energy. Single points in PySCF, in a triple-zeta basis with diffuse functions (quadruple zeta for CCSD(T)), on ωB97X-D3(BJ) structures, with a shared spin–orbit shift and, unless the value is vertical, zero-point energy. A member may never have been made. Each ion has the lowest form that any start reached. Other isomers weren't searched for, and may lie lower. Thresholds of attachment aren't checked against measurements."], "members": [{"member": "e⁻ + BiH → Bi⁻ + H", "ωB97M-V": 1.1, "PBE0-D3(BJ)": 1.06, "r²SCAN-D4": 1.11, "B2GP-PLYP-D3(BJ)": 1.08, "CCSD(T)": 1.08}, {"member": "e⁻ + BiH2 → BiH⁻ + H", "ωB97M-V": 0.89, "PBE0-D3(BJ)": 0.86, "r²SCAN-D4": 0.92, "B2GP-PLYP-D3(BJ)": 0.87, "CCSD(T)": 0.87}, {"member": "e⁻ + BiH3 → BiH2⁻ + H", "ωB97M-V": 1.18, "PBE0-D3(BJ)": 1.16, "r²SCAN-D4": 1.21, "B2GP-PLYP-D3(BJ)": 1.17, "CCSD(T)": 1.17}], "agreement": {"margin": 0.05, "all methods": {"on_each_member's_sign": {"agree": 3, "disagree": 0}, "on_each_pair's_order": {"agree": 3, "disagree": 0}}, "PBE0-D3(BJ) against ωB97M-V": {"on_each_member's_sign": {"agree": 3, "disagree": 0}, "on_each_pair's_order": {"agree": 3, "disagree": 0}, "mean_difference": -0.03, "mean_absolute_difference_as_percent_of_the_mean_size": 2.8, "mean_absolute_difference_in_changes_between_members_as_percent_of_their_mean_size": 6.9}, "r²SCAN-D4 against ωB97M-V": {"on_each_member's_sign": {"agree": 3, "disagree": 0}, "on_each_pair's_order": {"agree": 3, "disagree": 0}, "mean_difference": 0.0233, "mean_absolute_difference_as_percent_of_the_mean_size": 2.2, "mean_absolute_difference_in_changes_between_members_as_percent_of_their_mean_size": 6.9}, "B2GP-PLYP-D3(BJ) against ωB97M-V": {"on_each_member's_sign": {"agree": 3, "disagree": 0}, "on_each_pair's_order": {"agree": 3, "disagree": 0}, "mean_difference": -0.0167, "mean_absolute_difference_as_percent_of_the_mean_size": 1.6, "mean_absolute_difference_in_changes_between_members_as_percent_of_their_mean_size": 3.4}, "CCSD(T) against ωB97M-V": {"on_each_member's_sign": {"agree": 3, "disagree": 0}, "on_each_pair's_order": {"agree": 3, "disagree": 0}, "mean_difference": -0.0167, "mean_absolute_difference_as_percent_of_the_mean_size": 1.6, "mean_absolute_difference_in_changes_between_members_as_percent_of_their_mean_size": 3.4}}}]}